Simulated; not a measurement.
{"formula": "Hf2Cu4ZnAl", "space_group": "P-3m1", "property": "Bader charges", "method": {"name": "r²SCAN, with Bader's analysis of the density", "program": "our DFT code", "known_error": "In our tests on over 100 crystals, our DFT code's and VASP's mean charges of an element differed by 0.01 e in the median, and by about 0.3 e at most, in perchlorates, where our DFT code's match a calculation with all the electrons."}, "notes": ["Sites are numbered by element in the order of the structure's list, and are given only where an element's atoms differ by 0.05 e or more.", "A Bader charge is not an oxidation state: in a salt it's usually smaller, and in an alloy it also counts how the atoms share the space.", "Our own script averages the atoms' charges, and gives any maximum of the density on a bond between two like atoms of a non-metal or metalloid to those atoms.", "Electrons between the atoms, as in an electride, count as an atom's unless the density has a maximum there.", "The values leave out spin–orbit coupling."], "values": {"mean_charges_e": {"Hf": 1.61, "Cu": -1.1, "Zn": -0.06, "Al": 1.25}, "charges_of_unlike_sites_e": {"Cu1": -1.46, "Cu2": -0.75}, "mean_basin_volumes_Å3": {"Hf": 14.3, "Cu": 16.5, "Zn": 14.3, "Al": 10.1}}, "structure": {"cell": {"a": 4.174, "c": 7.88}, "sites": [["Hf", "2d", "1/3", "2/3", 0.2472], ["Cu", "2d", "1/3", "2/3", 0.5899], ["Cu", "2d", "1/3", "2/3", 0.9133], ["Zn", "1a", 0, 0, 0], ["Al", "1b", 0, 0, 0.5]], "relaxed_in": "r²SCAN", "starting_structure": "a calculated one from the Open Quantum Materials Database"}, "ground_state": {"method": "r²SCAN", "program": "our DFT code", "energy_above_hull_meV_per_atom": 14, "magnetic_order": "none"}, "run_times": {"this_property": ["Our DFT code, r²SCAN single point with Bader charges (8 atoms, 972 k-points): 36 s on 4 vCPUs (AMD EPYC)."]}}